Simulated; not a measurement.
{"formula": "Ca3Pd3TlPb2", "space_group": "Amm2", "property": "orbital make-up of the electronic states", "method": {"name": "r²SCAN, with Löwdin's projections of the states", "program": "our DFT code", "known_error": "In our tests on 61 crystals, our DFT code and VASP agreed within 0.05 eV on a centre and 1 point on a share nine times in ten, but another choice of orbitals often changes a share by 10 to 60% of itself, and typically moves a centre by 0.1 eV, or by 0.3 for an early metal's d and 0.7 for a metal's p."}, "notes": ["Our DFT code projects the states on free atoms' orbitals, made orthogonal by Löwdin's method, and our own script averages over energy, so counts and shares are approximate.", "A shell's centre is the mean energy of the middle 80% of its filled states, over all its element's atoms, and its marks are the means around their 10% and 90% points. Its count includes its share of the bonds, so a formally empty shell has one too.", "Energies are from the Fermi level, and states are counted down to −12 eV, or −17 for Tl 6s, Tl 6p, Pb 6s and Pb 6p. A shell may have gaps between its marks, so its centre is a mean and needn't be a level. Weight in a distant band can pull a mark far out, and the centre too.", "Densities of states are of both spins, and are converged to about 5%, except beside narrow peaks and in dips. Those at the Fermi level are averaged over about 0.1 eV, so beside a steep edge they take in its tail.", "The rest of the states lies in shells that aren't named, such as most elements' outer s, or in no orbital, as between the atoms. Most metals' empty p shells aren't projected on, so their neighbours' counts and shares take in part of that weight.", "The empty d shell of Ca is projected on for the shares, and not for the counts.", "The d shell of Ca is wide enough to take in part of the neighbours' states, so its weight at the Fermi level can be too high.", "These states are calculated without spin–orbit coupling, which would split Pb 6p and Tl 6p."], "values": {"filled_shells": {"Pd 4d": {"electrons_per_atom": 9.5, "centre_eV": -2.92, "lower_mark_eV": -3.7, "upper_mark_eV": -2.1}, "Tl 6s": {"electrons_per_atom": 1.6, "centre_eV": -6.71, "lower_mark_eV": -7.7, "upper_mark_eV": -2.0}, "Tl 6p": {"electrons_per_atom": 2.4, "centre_eV": -2.08, "lower_mark_eV": -4.9, "upper_mark_eV": -0.3}, "Pb 6s": {"electrons_per_atom": 1.7, "centre_eV": -8.8, "lower_mark_eV": -10.0, "upper_mark_eV": -3.6}, "Pb 6p": {"electrons_per_atom": 3.1, "centre_eV": -2.43, "lower_mark_eV": -4.4, "upper_mark_eV": -0.4}}, "states_at_the_fermi_level_per_eV_per_atom": 0.41, "mean_states_per_eV_per_atom_in_ranges_from_the_fermi_level": {"−1.5 to 0 eV": 0.44, "−0.3 to 0 eV": 0.39, "0 to 0.3 eV": 0.41, "0 to 1.5 eV": 0.43}, "shares_at_the_fermi_level_percent": {"Pb 6p": 33, "Ca 3d": 23, "Tl 6p": 20, "Pd 4d": 12, "Pb 6s": 2, "Tl 6s": 1, "the rest": 9}, "states_at_the_fermi_level_per_eV_per_atom_of_its_element": {"Ca 3d": 0.28, "Pd 4d": 0.15, "Tl 6s": 0.025, "Tl 6p": 0.74, "Pb 6s": 0.028, "Pb 6p": 0.61}}, "structure": {"cell": {"a": 3.965, "b": 13.528, "c": 7.808}, "sites": [["Ca", "2a", 0, 0, 0], ["Ca", "4d", 0, 0.1998, 0.3939], ["Pd", "2a", 0, 0, 0.5986], ["Pd", "4e", 0.5, 0.1682, 0.0936], ["Tl", "2b", 0.5, 0, 0.3274], ["Pb", "4e", 0.5, 0.1322, 0.7277]], "relaxed_in": "r²SCAN", "starting_structure": "a calculated one from the Open Quantum Materials Database"}, "ground_state": {"method": "r²SCAN", "program": "our DFT code", "energy_above_hull_meV_per_atom": 4, "magnetic_order": "none"}, "notes_on_the_results": {"notes": ["Within 1.5 eV of the Fermi level the density of states, per eV and atom and averaged over about 0.1 eV, is highest (0.60) at +0.55 eV. Within 1.5 eV of the Fermi level it is lowest (0.27) at the upper end of that range."]}, "run_times": {"this_property": ["Our DFT code, r²SCAN single point with density of states, 2 runs (9 atoms, 324 k-points, 1,700-point k-mesh for the density of states): 1.7 to 3.2 min each on 16 vCPUs (Intel Xeon).", "Of these, the runs added for the analysis of the shells (methods run: r²SCAN) used 27 vCPU-minutes.", "Of these, the runs added for the analysis of the Fermi level (methods run: r²SCAN) used 51 vCPU-minutes.", "A calculation may also rest on runs that weren't added for it."]}}